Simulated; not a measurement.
{"formula": "NaAg5Br8", "space_group": "I-4", "property": "Bader charges", "method": {"name": "r²SCAN+rVV10, with Bader's analysis of the density", "program": "our DFT code", "known_error": "In our tests on over 100 crystals, our DFT code's and VASP's mean charges of an element differed by 0.01 e in the median, and by about 0.3 e at most, in perchlorates, where our DFT code's match a calculation with all the electrons."}, "notes": ["Sites are numbered by element in the order of the structure's list, and are given only where an element's atoms differ by 0.05 e or more.", "A Bader charge is not an oxidation state: in a salt it's usually smaller, and in an alloy it also counts how the atoms share the space.", "Our own script averages the atoms' charges, and gives any maximum of the density on a bond between two like atoms of a non-metal or metalloid to those atoms.", "Electrons between the atoms, as in an electride, count as an atom's unless the density has a maximum there."], "caution": "The crystal's structure or ground state is in some doubt; see the notes after the results.", "values": {"mean_charges_e": {"Na": 0.87, "Ag": 0.59, "Br": -0.48}, "charges_of_unlike_sites_e": {"Ag1": 0.55, "Ag2": 0.6}, "mean_basin_volumes_Å3": {"Na": 9.4, "Ag": 19.0, "Br": 30.5}}, "structure": {"cell": {"a": 9.18, "c": 8.271}, "sites": [["Na", "2a", 0, 0, 0], ["Ag", "2c", 0, 0.5, 0.25], ["Ag", "8g", 0.2535, 0.213, 0.3754], ["Br", "8g", 0.0379, 0.7817, 0.3494], ["Br", "8g", 0.0452, 0.712, 0.9001]], "relaxed_in": "r²SCAN+rVV10", "starting_structure": "a calculated one from the Alexandria database"}, "ground_state": {"method": "r²SCAN+rVV10", "program": "our DFT code", "energy_above_hull_meV_per_atom": 30, "magnetic_order": "none"}, "notes_on_the_results": {"notes": ["The remaining notes are on the crystal's structure and ground state.", "The crystal's relaxation moved far from the starting structure.", "The ground state's Fermi level lies about 0.2 eV below a gap of about 2.2 eV, with 2 holes between them for every 14 atoms.", "By the formula's charges, there are holes on its Ag or its anions, which r²SCAN+rVV10 may spread too far. So the real crystal may have moments or a gap, as most other salts with such holes do in our calculations."]}, "run_times": {"this_property": ["Our DFT code, r²SCAN+rVV10 single point with Bader charges (14 atoms, 256 k-points): 21 s on 16 vCPUs (Intel Xeon)."]}}